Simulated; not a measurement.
{"formula": "Sm5Ir2", "space_group": "C2/c", "property": "surface energy and work function", "of": {"face": "(0 0 1)", "termination": "half a plane of Sm, with Sm at 0.49 Å and SmIr at 1.23 Å beneath it as cut"}, "method": {"name": "r²SCAN on a slab", "program": "our DFT code", "known_error": "In our r²SCAN tests, work functions were 0.2 eV too low on average and up to 0.7 (37 faces of 16 crystals), and five elements' mean surface energies within 21% of measurement; compounds' are untested."}, "notes": ["The surface stress is rough: in our test on one face of a metal, it went from 0.8 to 1.9 N/m with the mesh and the thickness.", "The cut leaves half of one plane on each side, and a face that ends in a whole plane can have very different values.", "The cut breaks 20.4 Sm–Sm (3.52 to 3.73 Å) and 11.1 Sm–Ir (2.78 to 2.99 Å) bonds per nm², for the two new faces together.", "The slab is bare and stoichiometric. A learned potential (PET-OMat) chose its cut and starting positions, from which r²SCAN relaxed it, with its middle held. A reconstruction may have been missed, and no other thickness was tried.", "The values leave out spin–orbit coupling.", "The remaining notes are on the crystal's structure and ground state.", "Sm is calculated as trivalent, with its 4f electrons held in the core, so their moment and levels are left out. Its PAW file is pslibrary's, regenerated with an added f projector that was set by agreement with VASP.", "The ground state's values with spin–orbit coupling are our DFT code's without it, plus the changes that VASP finds in r²SCAN, since our DFT code can't add it with our PAW files that hold 4f electrons in the core."], "caution": "Some of these results are doubtful; see the notes after them.", "values": {"surface_energy_J_per_m2": 1.19, "work_function_eV": 2.7, "tensile_surface_stress_averaged_over_directions_N_per_m": 1.0, "outer_atoms_move_out_from_slab_middle_A": {"Sm": -0.14}}, "structure": {"cell": {"a": 16.268, "b": 6.631, "c": 7.231, "beta": 96.54}, "sites": [["Sm", "4e", 0, 0.0678, 0.25], ["Sm", "8f", 0.0923, 0.3862, 0.9168], ["Sm", "8f", 0.2183, 0.0659, 0.3185], ["Ir", "8f", 0.111, 0.2138, 0.5733]], "relaxed_in": "r²SCAN", "starting_structure": "a calculated one from the Materials Project", "slab": {"atoms": 56, "thickness_A": 14.4, "surface_cell": {"a": 6.63, "b": 16.27, "gamma": 90.0}}}, "ground_state": {"method": "r²SCAN", "program": "our DFT code", "energy_above_hull_meV_per_atom": 0, "magnetic_order_without_4f_moments": "none"}, "notes_on_the_results": {"notes": ["Relaxing forms new Sm–Ir bonds of 3.03 Å in place of severed ones.", "It moves Ir atoms by up to 1.9 Å, so the values are of a face that has rearranged, and may no longer end as it was cut.", "Another cut of this face gives 1.16 J/m²."]}, "run_times": {"this_property": ["The learned potential PET-OMat, first guess at the structure, which DFT may not use (14 atoms): 6 s on 4 vCPUs (Intel Xeon).", "The learned potential PET-OMat, screening and relaxations of candidate slabs, 3 runs (at most 112 atoms): from 36 s (1 face) to 3.4 min (15 faces) on 16 vCPUs (AMD EPYC), summing to 5.2 min.", "Our DFT code, r²SCAN relaxation in a fixed cell, 4 runs (cell with vacuum): from 53 s (28 atoms, 30 k-points, 5 steps) to 7.1 min (56 atoms, 18 k-points, 12 steps) on 16 vCPUs (AMD EPYC), summing to 10 min.", "Our DFT code, r²SCAN single point, 8 runs: from 56 s (28 atoms, 72 k-points, cell with vacuum) to 4.2 min (56 atoms, 36 k-points, cell with vacuum) on 16 vCPUs (AMD EPYC), summing to 14 min.", "Together these used 7.9 vCPU-hours.", "These runs were for 4 cuts of its faces together."]}}